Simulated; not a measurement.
{"formula": "MnNiZn2", "space_group": "I4/mmm", "property": "optical response and colour of a metal", "method": {"name": "r²SCAN", "program": "dft", "known_error": "In our tests on 21 metals, its reflectance near 633 nm missed the measured one by 4 percentage points in the median, but by 19 to 28 in copper, TiN and AuAl₂, and in an earlier test by 38 in VN."}, "notes": ["The spectrum is that of independent particles, without local fields or spin–orbit coupling. The free electrons' damping isn't calculated, but taken as 0.1 eV. The transitions between bands are smeared by 0.1 eV, and their lifetimes, which would smooth peaks and dips, are left out.", "A reflectance is a flat surface's at normal incidence, and the colour is that of its mirror reflection in daylight. They and ε are means over polarisations. The film is free-standing and has that mean ε, and the sunlight is AM1.5G. The sphere is far smaller than the wavelength, and a value for a range is a mean over photon energy. The dip is the lowest clear local minimum from 390 to 750 nm, and its place is only rough.", "These are the figures of the magnetic order that is given, and can change much with that order. The plasma energy and colour can be far off if the moments are false.", "The lowest plasmon is taken as the first energy at which ε₁ rises through zero with an ε₂ under 2, or under 5 if that zero is sharp. The strongest peak of energy loss can lie far higher. Over 8 eV ε₁ often grazes zero, so the plasmon can be many eV wide, and another zero could have counted. Its energy hasn't been tested against measurement.", "The remaining notes are on the crystal's structure and ground state.", "r²SCAN can give a metal moments that are too large, or that the real one lacks, and can choose the wrong order."], "structure": {"cell": {"a": 3.755, "c": 7.237}, "sites": [["Mn", "2a", 0, 0, 0], ["Ni", "2b", 0, 0, 0.5], ["Zn", "4d", 0, 0.5, 0.25]], "relaxed_in": "r²SCAN", "starting_structure": "a calculated one from the Alexandria database"}, "values": {"unscreened_plasma_energy_of_free_electrons_eV": 6.29, "least_unscreened_plasma_energy_over_polarisations_eV": 5.82, "polarisation_of_plasmon_and_onset": "along c", "lowest_plasmon_eV": 14.31, "interband_onset_eV": null, "reflectance_percent": {"450 nm": 52, "550 nm": 53, "633 nm": 51, "650 nm": 52}, "permittivity_at_633_nm": {"ε1": -0.34, "ε2": 17}, "dip_in_reflectance": {"wavelength_nm": 490, "reflectance_percent": 50}, "interband_ε2": {"0.5 eV": 17, "0.75 eV": 16, "1 eV": 15, "1.25 eV": 19, "1.5 eV": 19, "2 eV": 17, "3 eV": 15, "5 eV": 7.2}, "plasmonic_quality_−ε1/ε2_at_633_nm": 0.02, "colour_CIELAB": {"L*": 77, "a*": 0, "b*": 0, "C*": 0}, "sunlight_absorbed_by_an_opaque_piece_percent": 39, "daylight_through_a_10_nm_film_percent": 26, "width_of_hyperbolic_range_eV": 0.0, "absorption_of_a_small_sphere_in_water_um2_per_um3": {"400 to 700 nm": 15, "700 to 1350 nm": 6.6}, "mean_interband_ε2_from_800_to_2500_nm": 17}, "ground_state": {"method": "r²SCAN", "program": "dft", "energy_above_hull_meV_per_atom": 11, "magnetic_order": "ferromagnetic"}, "notes_on_the_results": {"notes": ["The free electrons' plasma energy is 6.29 eV (5.8 across c and 7.1 along c). The plasmon is given for light polarised along c, where the crystal conducts best. That polarisation's ε₁ first rises through zero at 1.83 eV, but with an ε₂ of 14 that is too damped to count as a plasmon. The lowest zero that is sharp, or has little loss, is the plasmon at 14.31 eV.", "Up to 8 eV, the mean ε₂ of the transitions between bands has a local peak of 21 at 1.4 eV. For light polarised along c, the ε₂ of the transitions between bands is already over 1 at 0.3 eV, the lowest energy that is looked at, so no onset is given. A clear window, in which it stays under 1 just above the plasmon, is looked for only where the plasmon lies under 5 eV.", "At 633 nm, by axis, ε is −1.7 + 18i across c and 2.3 + 15i along c. Depending on the polarisation, it reflects 54% across c and 47% along c, a contrast of 7 points.", "The absorption of a small sphere of it in water has no strong, clear peak between 0.5 and 5 eV, but rises to 67 μm² per μm³ by 5 eV. The sphere's plasmon needs ε₁ near −3.5 and a small ε₂.", "From 1.83 eV to 2.62 eV, ε₁ is negative for one polarisation and positive for another, and that is the widest of several such stretches. But to count as hyperbolic it has to be larger in size than ε₂ in both, and no such range is 0.05 eV wide. Within that stretch it comes nearest at 2.38 eV, where ε is −2.9 + 15i across c and 3.5 + 18i along c."]}, "run_times": {"this_property": ["r²SCAN single point with independent-particle optics (4 atoms, 4,800 k-points, 59 bands, k·p interpolation between the k-points, spin-polarised): 2.1 min on 4 vCPUs (AMD EPYC)."]}}